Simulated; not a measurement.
{"formula": "Nb2NiS5", "space_group": "C2/m", "property": "relaxed structure and formation energy", "method": {"name": "r²SCAN", "program": "dft", "known_error": "On magnetic metals in our tests, it missed measured formation enthalpies by 0.08 eV per atom and volumes by 2% on average. Its competing phases and elements may have used any of our builds. Put on one zero, their energies agreed within 0.13 meV per atom in nine of ten, but about one magnetic run in fifty ended in another state."}, "notes": ["A learned potential took the relaxation's first steps, and DFT finished it. No distortion of lower symmetry was looked for, except any that an order of spins or orbitals brings, so the crystal may be unstable against one.", "The hull is built from a list of measured and predicted phases of these elements, in the same method. Most of those were relaxed by a learned potential and then loosely by DFT, which in a few left the potential's cell as it was.", "In our tests the cohesive energies of 22 transition metals missed by 0.4 eV per atom on average, and a compound carries its elements' errors in proportion.", "The states at the Fermi level are averaged over about 0.1 eV.", "A label such as Ni1 counts that element's sites, in the structure's order.", "The formation energy is relative to ferromagnetic fcc Ni, bcc Nb and orthorhombic S₈.", "Without a U, r²SCAN can turn an insulating sulfide or selenide with moments into a metal, as r²SCAN did GaV₄S₈ in our tests, though most such metals had no gap in HSE06 either.", "r²SCAN can give a metal moments that are too large, or that the real one lacks, and can choose the wrong order."], "caution": "Some of these results are doubtful; see the notes after them.", "structure": {"cell": {"a": 12.15, "b": 3.293, "c": 15.049, "beta": 104}, "sites": [["Ni", "2a", 0, 0, 0], ["Ni", "2c", 0, 0, 0.5], ["Nb", "4i", 0.1469, 0, 0.3752], ["Nb", "4i", 0.4284, 0, 0.8236], ["S", "4i", 0.0781, 0, 0.8834], ["S", "4i", 0.1662, 0, 0.0983], ["S", "4i", 0.2531, 0, 0.7004], ["S", "4i", 0.3603, 0, 0.4925], ["S", "4i", 0.495, 0, 0.313]], "relaxed_in": "r²SCAN", "before_relaxation": {"source": "a guess, made by putting other elements into another crystal's structure, and relaxing or resizing it with learned potentials", "space_group": "C2/m", "cell": {"a": 12.2, "b": 3.291, "c": 15.361, "beta": 106.24}, "sites": [["Ni", "2a", 0, 0, 0], ["Ni", "2c", 0, 0, 0.5], ["Nb", "4i", 0.143, 0, 0.375], ["Nb", "4i", 0.4336, 0, 0.8231], ["S", "4i", 0.0841, 0, 0.8914], ["S", "4i", 0.1637, 0, 0.1046], ["S", "4i", 0.2566, 0, 0.6969], ["S", "4i", 0.362, 0, 0.4931], ["S", "4i", 0.4887, 0, 0.3089]]}}, "values": {"formation_energy_eV_per_atom": -1.022, "energy_above_hull_meV_per_atom": 45, "cohesive_energy_eV_per_atom": 5.06, "band_gap_eV": 0.0, "states_at_fermi_level_per_eV_per_atom": 0.36, "unenhanced_sommerfeld_coefficient_mJ_per_K2_per_mol_of_atoms": 0.84, "density_g_per_cm3": 4.6, "volume_Å3_per_atom": 18.26, "magnetic_order": "antiferromagnetic", "kind_of_order_is_decided_in_this_method": false, "net_moment_μB_per_formula_unit": 0.0, "dimensions_of_bonding": 3, "is_polar": false, "nearest_neighbours_Å": {"Ni–S": 2.19, "Nb–S": 2.45}, "neighbours": {"Ni1": "4 S (2 at 2.19 and 2 at 2.20 Å) and 4 Nb at 3.07 Å [NiS₄ square]", "Ni2": "4 S at 2.35 Å and 2 Nb at 2.89 Å [NiS₄ square]", "Nb1": "7 S (4 at 2.48, 2 at 2.60 and 1 at 2.76 Å), 1 Ni at 2.89 Å and 4 Nb (2 at 3.29 and 2 at 3.34 Å)", "Nb2": "6 S (1 at 2.45 and 5 at 2.46 Å), 2 Ni at 3.07 Å and 4 Nb (2 at 3.29 and 2 at 3.34 Å) [NbS₆ trigonal prism]", "S1 and S2": "1 Ni at 2.19 to 2.20 Å and 2 Nb at 2.46 Å", "S3 and S5": "3 Nb at 2.45 to 2.48 Å", "S4": "2 Ni at 2.35 Å (89° apart) and 3 Nb (2 at 2.60 and 1 at 2.76 Å)"}, "shortest_distances_of_other_pairs_Å": {"Ni–Ni": 3.29}, "lowest_mixture_of_other_formulas": [{"formula": "NiNb4S8", "space_group": "P6_3/mmc", "share_of_atoms": 0.406, "formation_energy_eV_per_atom": -1.204, "structure_is_from": "the Materials Project"}, {"formula": "Nb2Ni3S8", "space_group": "Pbam", "share_of_atoms": 0.406, "formation_energy_eV_per_atom": -0.862, "structure_is_by_analogy": true}, {"formula": "NbS2", "space_group": "R3m", "share_of_atoms": 0.188, "formation_energy_eV_per_atom": -1.213, "structure_is_from": "the Materials Project"}], "energy_above_that_mixture_meV_per_atom": 45}, "notes_on_the_results": {"notes": ["Through its 4 S, Ni1 shares edges with 4 Nb. Through its 4 S, Ni2 shares edges with 2 Ni and 2 Nb, and corners with 8 Nb. Through its 7 S, Nb1 shares faces with 2 Nb, edges with 1 Ni and 4 Nb, and corners with 4 Ni. Through its 6 S, Nb2 shares edges with 2 Ni and 4 Nb.", "Another structure of this formula, one built by analogy with a form of Ta₂NiS₅, in space group Cmcm, lies 20 meV per atom below the crystal. That structure has a formation energy of −1.042 eV per atom and 20.7 Å³ per atom, and is listed with 16 atoms in its primitive cell. On its own mesh of k-points, that structure's gap is zero in r²SCAN.", "The magnetic order is undecided, since the lowest states are too close to rank with confidence."]}, "run_times": {"relaxation_and_ground_state": ["The learned potential PET-OMat, first guess at the structure, which DFT may not use (16 atoms): 11 s on 4 vCPUs (AMD EPYC).", "r²SCAN single point (16 atoms, 40 k-points, spin-polarised): 14 s on 4 vCPUs (Intel Xeon).", "r²SCAN single point, 17 runs: from 9 s (16 atoms, 144 k-points, light settings) to 2.6 min (32 atoms, 192 k-points, spin-polarised) on 16 vCPUs, summing to 13 min.", "r²SCAN relaxation, 2 runs (spin-polarised): 32 s (16 atoms, 144 k-points, 7 steps) and 87 s (32 atoms, 72 k-points, 5 steps) on 16 vCPUs (Intel Xeon).", "r²SCAN single point with band energies (32 atoms, 192 k-points, bands at 210 k-points, spin-polarised): 2.7 min on 16 vCPUs (AMD EPYC).", "Together these used 4.7 vCPU-hours."]}}